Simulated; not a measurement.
{"material": "amorphous Si₆₅Sr₂₀B₁₅ oxynitride with 47% N", "nominal_atomic_percent": {"B": 6.26, "N": 27.39, "O": 30.89, "Si": 27.12, "Sr": 8.34}, "how_its_cells_were_made": "The learned potential PET-MAD-S 1.6 cooled 6 melts of about 100 atoms (starting temperature 3600 to 4300 K) at 100 to 120 K/ps, with its pressure corrected to DFT's, to 45% of their starting temperature, and then to 300 K in a few ps. VASP, in r²SCAN+rVV10 without spin, then relaxed each glass's atoms and volume at 0 K. Springs kept the hot anions from pairing. So fast a quench leaves more disorder than a real glass has, and the composition may really crystallise or unmix.", "caution": "Some of these results are doubtful; see the notes after them.", "cell": "Number 3 of 6. One cell's values scatter about the glass's.", "atoms_in_the_cell": {"B": 7, "N": 27, "O": 30, "Si": 26, "Sr": 8}, "structure": {"method": "A learned potential's quench, last relaxed in r²SCAN+rVV10 by our DFT code.", "cubic_cell_side_angstrom": 10.915, "positions_angstrom": {"B": [[2.4, 4.44, 3.69], [0.5, 4.51, 10.53], [3.08, 0.52, 3.19], [10.21, 0.29, 7.94], [6.81, 7.06, 7.89], [8.84, 4.11, 6.54], [4.99, 7.06, 6.25]], "N": [[6.79, 7.29, 9.29], [1.86, 1.1, 3.03], [5.77, 3.34, 2.08], [7.77, 9.58, 5.5], [4.73, 0.38, 9.18], [7.6, 9.58, 0.11], [6.73, 9.79, 8.31], [5.63, 7.67, 5.17], [1.34, 3.62, 4.38], [2.67, 2.23, 8.95], [4.91, 8.73, 10.48], [3.48, 5.06, 4.29], [6.22, 4.36, 10.13], [1.73, 3.53, 7.17], [7.85, 7.63, 7.07], [8.44, 7.43, 4.29], [0.03, 1.37, 8.05], [3.56, 6.96, 6.45], [7.62, 3.72, 6.93], [10.09, 4.41, 6.28], [9.47, 10.16, 7.58], [5.83, 6.3, 0.83], [8.97, 1.15, 0.86], [1.88, 4.78, 2.33], [0.03, 3.59, 9.63], [10.72, 5.24, 0.75], [10.65, 2.89, 2.36]], "O": [[8.5, 6.44, 1.78], [6.48, 1.4, 7.18], [3.94, 4.32, 0.58], [6.18, 2.82, 4.88], [3.62, 9.12, 8.07], [2.39, 7.61, 4.04], [2.71, 10.57, 10.25], [8.48, 5.72, 10.23], [1.35, 8.6, 6.88], [4.66, 3.29, 7.14], [3.2, 1.21, 6.26], [4.39, 1.04, 2.97], [1.81, 4.99, 10.5], [3.2, 10.07, 3.65], [7.45, 4.94, 3.72], [8.48, 3.85, 1.11], [10.69, 1.34, 4.6], [8.45, 10.05, 3.01], [5.71, 6.42, 7.34], [4.29, 8.33, 2.2], [1.32, 5.86, 5.72], [10.5, 9.24, 4.5], [10.14, 5.42, 3.4], [2.22, 7.06, 8.84], [7.23, 1.11, 9.75], [8.07, 2.42, 3.23], [3.98, 1.78, 0.49], [3.17, 6.77, 0.67], [1.61, 8.85, 1.81], [6.28, 0.72, 1.33]], "Si": [[0.19, 4.55, 2.35], [2.78, 8.66, 2.88], [2.62, 7.93, 7.55], [5.53, 4.52, 0.77], [8.94, 9.15, 4.21], [6.27, 0.5, 8.56], [3.14, 2.45, 7.21], [6.63, 8.9, 9.88], [7.61, 0.32, 0.33], [7.23, 7.86, 5.45], [4.63, 7.55, 0.79], [2.8, 6.35, 5.04], [0.75, 2.19, 3.63], [9.06, 5.34, 0.75], [8.02, 9.4, 7.25], [0.85, 4.27, 5.89], [6.16, 2.92, 6.54], [6.8, 5.95, 10.28], [3.98, 9.78, 9.49], [9.07, 2.47, 1.85], [5.08, 1.77, 1.68], [6.8, 3.45, 3.48], [8.61, 6.04, 3.35], [0.98, 2.7, 8.56], [3.46, 1.16, 10.0], [2.69, 5.21, 0.94]], "Sr": [[3.76, 5.14, 8.69], [0.99, 7.66, 10.71], [5.93, 9.85, 3.27], [8.59, 1.22, 5.43], [10.44, 7.31, 6.21], [1.43, 10.66, 5.66], [8.49, 3.11, 9.44], [10.75, 10.58, 2.15]]}}, "density": {"method": "The volume that VASP's r²SCAN+rVV10 gave after the learned potential's quench.", "known_error": "It was 4% from the measured density (root mean square) in 45 oxide glasses and dense films.", "g_per_cm3": 3.02}, "thermal_conductivity": {"method": "Calculated by the harmonic theory of Allen and Feldman, in r²SCAN+rVV10 without spin, by our plane-wave PAW DFT code. That relaxed the cell's atoms again at its volume, to 0.003 eV/Å, and found its force constants by perturbation theory, at 500 eV and Γ. They were interpolated to 4×4×4 wavevectors, with the long-ranged forces of the Born charges. A mode's diffusivity sums its couplings to the others by the heat flux, and we gave that sum's delta function a Gaussian's standard deviation of 1.6 meV, which is four spacings of the lower half of the modes. The modes have Bose–Einstein statistics, and the structure is frozen at every temperature. Anharmonicity, the long free paths of sound waves, any electrons' heat and a film's interfaces are left out.", "known_error": "It usually reads low, and it failed its check on films. For about 55 bulk oxide glasses at room temperature, it gave a median 0.8 of the measured value, and 0.65 to 1.1 for eight in ten. About a quarter of those were measured as diffusivities, which we multiplied by our own heat capacities. For 19 oxide and nitride films the median was 0.8 too, but that range was 0.5 to 1.6, and it predicted the changes between one laboratory's films no better than assuming none. In–Zn and In–Ga–Zn oxides read 0.45 to 0.75, and no oxide of Hf or Zr could be checked. Other temperatures are nearly unchecked, and the cold values can be much lower still, as Si₃N₄'s was at 100 K.", "at_300_k_w_per_m_k": 0.821, "along_x_y_and_z_at_300_k_w_per_m_k": [0.87, 0.811, 0.78], "by_temperature_w_per_m_k": {"100 K": 0.378, "150 K": 0.54, "200 K": 0.661, "250 K": 0.751, "300 K": 0.821, "400 K": 0.915, "500 K": 0.974, "600 K": 1.01}}, "dielectric_response": {"method": "Perturbation theory in r²SCAN+rVV10 by our DFT code, on a shifted 2×2×2 mesh, with the ions' part from the harmonic modes at Γ. One soft mode can dominate that part in a cell.", "known_error": "These weren't themselves checked against measurements. In 356 oxide cells both constants were a median 2% above those of a method in VASP, whose static constant erred by about 25% against measured oxides. That one was 1.6 to 1.8 times too high for five of nine films with much La or Zr, and only 0.4 to 0.6 of the four highest measured constants, those of Nb₂O₅, SrTa₂O₆, LaLuO₃ and a bismuth borate.", "electronic_dielectric_constant": 3.07, "static_dielectric_constant": 7.87, "mean_born_charges_e": {"B": 1.91, "N": -2.19, "O": -1.88, "Si": 3.17, "Sr": 2.48}}, "notes_on_the_results": {"caution": ["In this cell, as last relaxed in r²SCAN+rVV10 by our DFT code, boron has only two neighbours within 2 Å at 2 of 7 sites. The learned potential's fast quench often leaves such atoms, which a real glass needn't have. In r²SCAN+rVV10, cells with them typically have a harmonic mode at 1,800 to 2,100 cm⁻¹, which cells without them lack."]}, "run_times": ["r²SCAN+rVV10 relaxation, perturbation theory with a field and Allen–Feldman sums in our DFT code (98 atoms): 322 s on 16 vCPUs (AMD EPYC)."]}